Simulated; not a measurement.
{"formula": "C2HCuN4O2", "space_group": "P2_12_12_1", "property": "Bader charges", "method": {"name": "r²SCAN+rVV10, with Bader's analysis of the density", "program": "our DFT code", "known_error": "In our tests on over 100 crystals, our DFT code's and VASP's mean charges of an element differed by 0.01 e in the median, and by about 0.3 e at most, in perchlorates, where our DFT code's match a calculation with all the electrons."}, "notes": ["Sites are numbered by element in the order of the structure's list, and are given only where an element's atoms differ by 0.05 e or more.", "A Bader charge is not an oxidation state: in a salt it's usually smaller, and in an alloy it also counts how the atoms share the space.", "Our own script averages the atoms' charges, and gives any maximum of the density on a bond between two like atoms of a non-metal or metalloid to those atoms.", "The remaining notes are on the crystal's structure and ground state.", "r²SCAN+rVV10 puts Cu's and Ag's filled d levels too high, so such a compound's gap is typically 0.6 to 1.1 eV too narrow, and can close."], "caution": "The crystal's structure or ground state is in some doubt; see the notes after the results.", "structure": {"cell": {"a": 4.809, "b": 9.229, "c": 10.337}, "sites": [["Cu", "4a", 0.1647, 0.1456, 0.4148], ["C", "4a", 0.0488, 0.3941, 0.2431], ["C", "4a", 0.2192, 1.0009, 0.6661], ["O", "4a", 0.0461, 0.3109, 0.7733], ["O", "4a", 0.1356, 0.4173, 0.9581], ["N", "4a", 0.0003, 0.4042, 0.8572], ["N", "4a", -0.0126, 0.8286, 0.1423], ["N", "4a", 0.1308, 0.0022, 0.2757], ["N", "4a", 0.2004, 0.8968, 0.0826], ["H", "4a", 0.205, 0.3615, 0.1744]], "relaxed_in": "r²SCAN+rVV10", "starting_structure": "a measured one from the Crystallography Open Database"}, "values": {"mean_charges_e": {"Cu": 0.83, "C": 1.28, "O": -0.51, "N": -0.63, "H": 0.16}, "charges_of_unlike_sites_e": {"C1": 1.08, "C2": 1.47, "N1": 0.26, "N2": -0.75, "N3": -1.28, "N4": -0.75}, "mean_basin_volumes_Å3": {"Cu": 15.1, "C": 7.1, "O": 16.0, "N": 11.0, "H": 5.4}}, "ground_state": {"method": "r²SCAN+rVV10", "program": "our DFT code", "energy_above_hull_meV_per_atom": 504, "magnetic_order": "none"}, "notes_on_the_results": {"notes": ["The basins leave out 3% of the cell, where the density is under 0.001 electrons per bohr³.", "The remaining notes are on the crystal's structure and ground state.", "Its volume ends 5% smaller than in the measured structure from which it began."]}, "run_times": {"this_property": ["Our DFT code, r²SCAN+rVV10 single point with Bader charges (40 atoms, 84 k-points): 39 s on 16 vCPUs (AMD EPYC)."]}}